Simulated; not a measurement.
{"subject": "A step of wet etching: the Ge–H bond of GeH(GeH₃)₂–H, attacked in water by F⁻, with 4 further water molecules", "context": "The cluster is a free molecule that stands for one site of germanium, with no lattice to hold it. The etchant is met in ammonium fluoride and buffered HF. Clusters and etchants are crossed systematically, so this needn't be a workable etch, and one step's rate isn't a film's etch rate.", "cluster_smiles": "[GeH3][GeH:1]([GeH3])[H:2]", "etchant_smiles": "[F-:3]", "numbered_atoms": "1 is the centre, 2 leaves it, and 3 or an atom like it attacks. Protons on N, O, S and halogens are free to move, so the names are of the starting forms.", "total_charge": -1, "method": {"search": "A learned potential (OrbMol-v2), with a correction for the solvent that we fitted to DFT, searched at random for the complexes, intermediates and saddles, with protons passing directly or by way of the other molecules. It kept only paths on which the named etchant breaks the named bond, though a water may bind the centre too, and which leave the cluster's other bonds whole. So an attack by another of the molecules, on another bond or on a capping group may be faster. Most of that search ran on a quicker network that we taught to copy the potential, which then refined the lowest. All structures are closed shells, so no path by way of radicals, or of the solid's own electrons and holes, was searched.", "structures_and_vibrations": "B3LYP-D4 in PySCF, in a C-PCM continuum of water with SMD's radii (but at least 2 Å for metals), then converged the lowest candidates, followed each saddle downhill to both its ends by relaxations in short steps, and gave the vibrations, by differences of its forces. Its basis is def2-SVP on H to F, and def2-TZVP on heavier atoms without the main groups' f functions, with diffuse functions on N, chalcogens and halogens. Every structure, vibration and energy here is from DFT or beyond. ", "energies": "Final energies are single points by PySCF, in the def2-TZVPD basis with density fitting, in SMD's continuum of water at 25 °C, with SMD18's radii for Br and I and at least 2 Å for each metal. Elements past Kr have def2's scalar-relativistic core potentials, and there is no other relativity, no spin–orbit coupling and no counterpoise correction. The second continuum is C-PCM, with 1.2 times the van der Waals radii (1.32 Å for H, and at least 2.4 Å for metals) and no surface tensions. The values in a vacuum are on the same structures. There most ions with two or more negative charges don't bind their last electrons, which only the basis holds in. CCSD(T) is a composite estimate of its basis limit in a vacuum, with ωB97M-V's solvation energy added: Hartree–Fock in quadruple zeta, MP2's correlation extrapolated from triple and quadruple zeta (both by PySCF), and Psi4's DLPNO-CCSD(T) less its local MP2 in triple zeta, with its normal cut-offs, but for a tight one on pairs and looser ones on triples. The bases are jun-cc-pV(n+d)Z for H, B to F and Al to Cl, cc-pwCVnZ for the d block, and aug-cc-pwCVnZ less its highest diffuse shell for the heavier p block, with core potentials from Cu on. The d block's outer cores and the heavier p block's d shells are correlated, and other cores are frozen. On 14 small reactions of ours, the local approximation was 0.014 eV (0.6% of their mean size) from canonical CCSD(T) on average, and at most 0.04 eV (3%), and bound every complex a little too weakly.", "charges_and_bond_orders": "Charges, Wiberg's bond orders (both in intrinsic atomic orbitals) and frontier levels are ωB97M-V's in SMD. Atoms are numbered by their lines in that point's own structure, and angles are in degrees.", "free_energies": "A free energy adds to each method's energy the zero-point and thermal terms of a rigid rotor and harmonic oscillator, with Grimme's free-rotor entropy for soft modes, at 1 mol/L. Each state is the lowest arrangement that was found for it, with no symmetry number or entropy of conformers, so values are for one bond. Changes of conformer and of hydrogen bonds, the moves of protons away from an intermediate's centre or within the reactants' and products' complexes, and a metal's uptake of water are all taken to be fast.", "barriers_and_rates": "The barrier is the largest rise in free energy along the path, from the separate reactants, their complex, or any intermediate that is reached before that rise's top. B3LYP-D4, with estimated thermal terms, judges which minima off the path are so reached. But where such a minimum seemed deep enough to raise the barrier, and its way in lay within about 30 kJ/mol of that top, ωB97M-V at 25 °C settles it for all methods. Every method's barrier is along the path that is lowest by ωB97M-V, which needn't be its own lowest. Rates are Eyring's, with no tunnelling or recrossing. The continuum is that of pure water at 25 °C at every temperature, which is a rough stand-in for a hot or concentrated bath, and its own entropy is counted in the energy. Bringing molecules together costs a gas's entropy here, so a barrier from the separate reactants probably grows too fast with temperature, by roughly 15 kJ/mol in 100 K, and these rates give no reliable activation energy."}, "known_errors": "These calculations missed their check against measurements, in every method. On 31 measured rates of molecules in water, ωB97M-V's barriers are 13 kJ/mol (17%) off on average, which is over a hundredfold in rate. It orders 49 of 53 clearly different pairs of molecules' rates rightly, but its differences are about as far off as the measured ones are large. Against 19 etch rates of Si, Ge and their compounds, each taken as one site's barrier, it's 27 kJ/mol (30%) off, and orders only 16 of 21 clear pairs rightly, so it doesn't predict selectivities. Its 22 activation energies are 30 kJ/mol (51%) too low on average. No molecule tested an oxidation, fluoride's attack on Si, or any bond of Si or Ge but Si–O, and nothing tested HfO₂, ZrO₂, a low-k film or any III–V compound but AlN. For bonds of Ge, ωB97M-V rightly makes SiGe slower than Si in TMAH, but with a barrier 40 kJ/mol (46%) too high. That of Ge in H₂O₂ is 57 (83%) too high, which wrongly makes it slower than Si there, though it really etches far faster. In our own tests, three new searches in place of the one, with an earlier and less thorough way of following them up, moved 102 barriers by 4 kJ/mol (6%) on average, 13 of them by over 10, and by at most 26. Converging and vibrating the structures again in a triple-zeta basis on every atom moved 21 smaller cases' barriers by 1.2 kJ/mol (1.4%) on average, and by at most 4. The forces leave out the grid's response. Adding it, on a finer grid, moved 34 structures' free energies by 0.3 kJ/mol on average (0.4% of a typical barrier), and by at most 3.", "separate_reactants": {"about": "The zero of every level is the cluster alone at 1 mol/L, and the etchant together with its waters at 1 mol/L, each in the continuum. The etchant's waters are arranged as in a further search, for forms with fewer hydrogen bonds, whose softer vibrations lower the free energy. ", "cluster": {"centre": "Ge2", "centre's_charge": 0.15, "centre's_neighbours": [{"atoms": "Ge2–H7", "group": "H, which leaves", "length_ang": 1.546, "bond_order": 0.97, "charge": -0.08}, {"atoms": "Ge2–Ge1", "group": "GeH₃", "length_ang": 2.437, "bond_order": 0.99, "charge": 0.28, "angle_from_the_leaving_atom": 110}, {"atoms": "Ge2–Ge3", "group": "GeH₃", "length_ang": 2.437, "bond_order": 0.99, "charge": 0.28, "angle_from_the_leaving_atom": 110}, {"atoms": "Ge2–H8", "group": "H", "length_ang": 1.546, "bond_order": 0.97, "charge": -0.08, "angle_from_the_leaving_atom": 107}], "highest_filled_eV": -9.348, "lowest_empty_eV": 1.337}, "etchant_with_its_waters": {"molecules": "F⁻ + 4 H₂O", "highest_filled_eV": -11.175, "imaginary_modes_counted_as_real_per_cm": ["52i", "10i"]}}, "mechanism": "direct: no adduct of the new group was found to lie on the path", "lowest_path_found": [{"point": "the reactants' complex", "molecules": "Ge₃H₈ + F⁻ + 4 H₂O", "free_energy_at_25_C_kJ_per_mol": {"PBE0-D3(BJ)": 47.1, "r²SCAN-D4": 45.8, "ωB97M-V in C-PCM": 56.8}, "energy_without_thermal_terms_by_ωB97M-V_kJ_per_mol": -26.7, "centre": "Ge2", "centre's_charge": 0.14, "centre's_neighbours": [{"atoms": "Ge2–H4", "group": "H, which leaves", "length_ang": 1.547, "bond_order": 0.97, "charge": -0.07}, {"atoms": "Ge2–Ge1", "group": "GeH₃", "length_ang": 2.436, "bond_order": 0.99, "charge": 0.27, "angle_from_the_leaving_atom": 109}, {"atoms": "Ge2–Ge3", "group": "GeH₃", "length_ang": 2.436, "bond_order": 1.0, "charge": 0.27, "angle_from_the_leaving_atom": 109}, {"atoms": "Ge2–H13", "group": "H", "length_ang": 1.543, "bond_order": 0.96, "charge": -0.08, "angle_from_the_leaving_atom": 107}]}, {"point": "saddle 1", "what": "Between the two ends of its descents, Ge2–F5 forms, Ge2–H4 breaks and H24 moves from O9 to H4.", "unstable_mode_per_cm": "593i", "that_mode_mostly_changes": ["O9–H24", "H4–H24"], "free_energy_at_25_C_kJ_per_mol": {"PBE0-D3(BJ)": 177.7, "r²SCAN-D4": 166.6, "ωB97M-V in C-PCM": 182.0}, "energy_without_thermal_terms_by_ωB97M-V_kJ_per_mol": 121.9, "centre": "Ge2", "centre's_charge": 0.52, "centre's_neighbours": [{"atoms": "Ge2–H4", "group": "H₂, which leaves", "length_ang": 2.081, "bond_order": 0.22, "charge": -0.25}, {"atoms": "Ge2–Ge1", "group": "GeH₃", "length_ang": 2.437, "bond_order": 0.96, "charge": 0.28, "angle_from_the_leaving_atom": 79}, {"atoms": "Ge2–Ge3", "group": "GeH₃", "length_ang": 2.438, "bond_order": 0.97, "charge": 0.27, "angle_from_the_leaving_atom": 87}, {"atoms": "Ge2–F5", "group": "F", "length_ang": 1.909, "bond_order": 0.44, "charge": -0.68, "hydrogen_bonds_accepted": 0, "angle_from_the_leaving_atom": 177}, {"atoms": "Ge2–H13", "group": "H", "length_ang": 1.541, "bond_order": 0.94, "charge": -0.09, "angle_from_the_leaving_atom": 84}], "other_changing_bonds": [{"atoms": "H4–H24", "length_ang": 0.935, "bond_order": 0.56}, {"atoms": "O9–H24", "length_ang": 1.361, "bond_order": 0.31}]}, {"point": "the products' complex", "molecules": "Ge₃H₈OF⁻ + H₂ + 3 H₂O", "free_energy_at_25_C_kJ_per_mol": {"PBE0-D3(BJ)": 78.6, "r²SCAN-D4": 63.3, "ωB97M-V in C-PCM": 56.1}, "energy_without_thermal_terms_by_ωB97M-V_kJ_per_mol": 13.6, "centre": "Ge2", "centre's_charge": 0.58, "centre's_neighbours": [{"atoms": "Ge2–H4", "group": "H₂, which leaves", "length_ang": 3.528, "bond_order": 0, "charge": 0.0}, {"atoms": "Ge2–Ge1", "group": "GeH₃", "length_ang": 2.432, "bond_order": 0.96, "charge": 0.26}, {"atoms": "Ge2–Ge3", "group": "GeH₃", "length_ang": 2.433, "bond_order": 0.96, "charge": 0.24}, {"atoms": "Ge2–F5", "group": "F", "length_ang": 2.288, "bond_order": 0.2, "charge": -0.72, "hydrogen_bonds_accepted": 1}, {"atoms": "Ge2–O8", "group": "OH", "length_ang": 1.937, "bond_order": 0.56, "charge": -0.89, "hydrogen_bonds_accepted": 1}, {"atoms": "Ge2–H13", "group": "H", "length_ang": 1.537, "bond_order": 0.94, "charge": -0.09}]}], "barrier": {"at_25_C_kJ_per_mol": {"ωB97M-V": 188.4, "PBE0-D3(BJ)": 177.7, "r²SCAN-D4": 166.6, "LC-ωPBE-D3(BJ)": 193.8, "ωB97M-V in C-PCM": 182.0}, "range_over_the_methods_kJ_per_mol": 27.2, "that_range_as_percent_of_ωB97M-V's_barrier": 14, "by_ωB97M-V_it_runs": "from the separate reactants to saddle 1", "its_parts_by_ωB97M-V_kJ_per_mol": {"energy_in_a_vacuum": 67.0, "the_continuum": 54.9, "zero_point_energy": 1.6, "thermal_enthalpy": -5.0, "minus_T_times_entropy": 70.0}, "the_same_rise_by_the_structures'_B3LYP-D4_kJ_per_mol": 183.6}, "rates": [{"celsius": 25, "barrier_by_ωB97M-V_kJ_per_mol": 188.4, "log10_of_the_rate_per_second_with_1_mol_per_L_of_etchant": {"ωB97M-V": -20.2, "PBE0-D3(BJ)": -18.3, "r²SCAN-D4": -16.4, "LC-ωPBE-D3(BJ)": -21.2, "ωB97M-V in C-PCM": -19.1}, "log10_of_the_dilute_rate_constant_from_the_separate_reactants_by_ωB97M-V_L_per_mol_s": -20.2}, {"celsius": 80, "barrier_by_ωB97M-V_kJ_per_mol": 200.6, "log10_of_the_rate_per_second_with_1_mol_per_L_of_etchant": {"ωB97M-V": -16.8, "PBE0-D3(BJ)": -15.2, "r²SCAN-D4": -13.6, "LC-ωPBE-D3(BJ)": -17.6, "ωB97M-V in C-PCM": -15.9}}], "net_reaction": {"about": "That bond's reaction with the neutral reagent, between separate molecules in the continuum with no explicit water, each at 1 mol/L but for water, which is pure. Against eight measured equilibria, ωB97M-V's net reactions are 28 kJ/mol (109%) too favourable for the four in which HF replaces a borate's OH, and 6 (47%) off on average for the rest. Against the NBS tables (Wagman et al., J. Phys. Chem. Ref. Data 11, Suppl. 2, 1982), ωB97M-V in SMD hydrates a lone HF 14 kJ/mol (43%) too weakly, and a water 4 kJ/mol (16%) too strongly, which by itself makes the side with HF too high.", "smiles": "F + [GeH3][GeH2][GeH3] >> [F][GeH]([GeH3])[GeH3] + [H][H]", "free_energy_at_25_C_kJ_per_mol": {"ωB97M-V": -27.2, "PBE0-D3(BJ)": -18.7, "r²SCAN-D4": -31.8, "CCSD(T)": -19.0, "ωB97M-V in C-PCM": -24.4}, "energy_without_thermal_terms_by_ωB97M-V_kJ_per_mol": -21.5}, "starts_in_the_search": 10005, "series": ["Ge–H, with H or GeH₃ on the centre, in which what changes is the number of GeH₃ groups on the centre", "MH–H with two M′H₃ groups, in which what changes is the elements M and M′", "GeH(GeH₃)₂–H with each etchant"], "structures_ang": {"the separate cluster": ["Ge 0.078 -1.775 1.013", "Ge -0.942 0.286 0.205", "Ge 0.616 1.564 -1.163", "H 1.325 -1.458 1.865", "H -0.905 -2.591 1.881", "H 0.518 -2.656 -0.175", "H -2.202 -0.053 -0.624", "H -1.400 1.145 1.406", "H -0.028 2.865 -1.689", "H 1.074 0.728 -2.376", "H 1.867 1.945 -0.344"], "the reactants' complex": ["Ge 1.741 2.308 0.718", "Ge -0.307 1.165 1.374", "Ge -2.168 1.903 -0.015", "H -0.615 1.505 2.851", "F -0.579 -2.462 -1.348", "O 0.594 -0.308 -2.163", "O 2.789 -1.034 -0.555", "O -2.689 -1.875 0.048", "O 1.085 -2.993 0.561", "H 2.974 1.753 1.461", "H 1.614 3.809 1.060", "H 1.988 2.188 -0.799", "H -0.144 -0.367 1.283", "H -3.517 1.338 0.478", "H -1.964 1.461 -1.479", "H -2.258 3.445 0.007", "H 0.093 -1.123 -1.868", "H 0.092 0.438 -1.803", "H 2.305 -1.745 -0.080", "H 2.095 -0.663 -1.145", "H -2.370 -1.256 0.720", "H -1.879 -2.092 -0.492", "H 0.418 -2.817 -0.164", "H 0.702 -2.580 1.349"], "saddle 1": ["Ge 3.129 1.241 -2.018", "Ge 0.949 0.182 -1.762", "Ge -0.931 1.460 -0.880", "H 1.648 0.095 0.197", "F 0.396 0.213 -3.589", "O -3.362 -1.304 1.585", "O -1.167 -2.547 0.331", "O -1.557 0.471 2.832", "O 0.383 -0.979 1.783", "H 4.254 0.265 -1.617", "H 3.210 2.480 -1.105", "H 3.362 1.688 -3.478", "H 0.911 -1.353 -1.637", "H -2.135 0.545 -0.588", "H -1.360 2.504 -1.934", "H -0.544 2.201 0.414", "H -2.830 -0.624 2.056", "H -2.681 -1.792 1.069", "H -0.529 -1.996 0.883", "H -0.999 -2.266 -0.581", "H -0.774 -0.053 2.472", "H -1.534 1.307 2.342", "H 1.026 -1.393 2.379", "H 1.137 -0.347 0.844"], "the products' complex": ["Ge 2.988 0.544 -0.738", "Ge 0.615 0.120 -0.417", "Ge -0.221 0.092 1.868", "H 1.865 3.077 1.046", "F 1.380 -1.940 0.221", "O -0.774 -3.303 -0.021", "O -2.779 1.125 -0.807", "O -0.182 1.764 -1.059", "O -3.041 -1.668 -0.392", "H 3.599 -0.447 -1.754", "H 3.749 0.376 0.595", "H 3.258 1.976 -1.256", "H -0.096 -0.718 -1.491", "H -1.114 -1.132 2.155", "H 0.966 0.045 2.857", "H -1.043 1.363 2.190", "H 0.090 -2.795 0.067", "H -0.667 -3.841 -0.819", "H -3.218 1.330 -1.645", "H -1.837 1.432 -0.925", "H 0.073 2.511 -0.496", "H 1.401 2.947 1.636", "H -2.828 -0.720 -0.533", "H -2.186 -2.138 -0.280"]}, "run_times": ["search by a learned potential (OrbMol-v2) plus a model of solvation (24 atoms): 730 s on 32 vCPUs (AMD EPYC).", "convergence of saddles, with the descents to their ends, by B3LYP-D4 in C-PCM water, in PySCF (24 atoms): 1,017 s on 8 vCPUs (AMD EPYC).", "relaxation of the lowest candidates by B3LYP-D4 in C-PCM water, in PySCF, 2 runs (24 atoms): 444 to 514 s each on 8 vCPUs (AMD EPYC, Intel Xeon).", "vibrations by B3LYP-D4 in C-PCM water, in PySCF, 3 runs (24 atoms): 691 to 819 s each on 16 vCPUs (AMD EPYC).", "search by a learned potential (OrbMol-v2) plus a model of solvation, 3 runs (11 to 13 atoms): 69 to 417 s each on 16 vCPUs (AMD EPYC).", "relaxation of the lowest candidates by B3LYP-D4 in C-PCM water, in PySCF, 5 runs (2 to 13 atoms): 12 to 125 s each on 4 vCPUs (AMD EPYC).", "vibrations by B3LYP-D4 in C-PCM water, in PySCF, 5 runs (2 to 13 atoms): 4 to 311 s each on 4 vCPUs (AMD EPYC).", "search by a learned potential (OrbMol-v2) plus a model of solvation, 2 runs (2 atoms): 11 to 13 s each on 4 vCPUs (AMD EPYC).", "def2-TZVPD single points in PySCF, in four functionals in SMD water, and in ωB97M-V also in C-PCM and a vacuum, 8 runs (2 to 24 atoms): 5 to 1,062 s each on 4 vCPUs (AMD EPYC, Intel Xeon)."]}